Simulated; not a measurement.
{"formula": "Ni2Al3", "space_group": "P-3m1", "property": "orbital make-up of the electronic states", "method": {"name": "r²SCAN, with Löwdin's projections of the states", "program": "our DFT code", "known_error": "In our tests on 61 crystals, our DFT code and VASP agreed within 0.05 eV on a centre and 1 point on a share nine times in ten, but another choice of orbitals often changes a share by 10 to 60% of itself, and typically moves a centre by 0.1 eV, or by 0.3 for an early metal's d and 0.7 for a metal's p."}, "notes": ["Our DFT code projects the states on free atoms' orbitals, made orthogonal by Löwdin's method, and our own script averages over energy, so counts and shares are approximate.", "A shell's centre is the mean energy of the middle 80% of its filled states, over all its element's atoms, and its marks are the means around their 10% and 90% points. Its count includes its share of the bonds, so a formally empty shell has one too.", "Energies are from the Fermi level, and states are counted down to −12 eV, or −17 for Al 3p. A shell may have gaps between its marks, so its centre is a mean and needn't be a level. Weight in a distant band can pull a mark far out, and the centre too.", "Densities of states are of both spins, and are converged to about 5%, except beside narrow peaks and in dips. Those at the Fermi level are averaged over about 0.1 eV, so beside a steep edge they take in its tail.", "The rest of the states lies in shells that aren't named, such as most elements' outer s, or in no orbital, as between the atoms. Most metals' empty p shells aren't projected on, so their neighbours' counts and shares take in part of that weight."], "values": {"filled_shells": {"Ni 3d": {"electrons_per_atom": 8.9, "centre_eV": -2.41, "lower_mark_eV": -4.0, "upper_mark_eV": -1.3}, "Al 3p": {"electrons_per_atom": 2.3, "centre_eV": -3.82, "lower_mark_eV": -7.9, "upper_mark_eV": -0.9}}, "states_at_the_fermi_level_per_eV_per_atom": 0.23, "mean_states_per_eV_per_atom_in_ranges_from_the_fermi_level": {"−1.5 to 0 eV": 0.52, "−0.3 to 0 eV": 0.25, "0 to 0.3 eV": 0.24, "0 to 1.5 eV": 0.21}, "shares_at_the_fermi_level_percent": {"Al 3p": 45, "Ni 3d": 40, "the rest": 15}, "states_at_the_fermi_level_per_eV_per_atom_of_its_element": {"Ni 3d": 0.23, "Al 3p": 0.17}}, "structure": {"cell": {"a": 4.007, "c": 4.861}, "sites": [["Ni", "2d", "1/3", "2/3", 0.1463], ["Al", "1a", 0, 0, 0], ["Al", "2d", "1/3", "2/3", 0.6483]], "relaxed_in": "r²SCAN", "starting_structure": "a calculated one from the Materials Project"}, "ground_state": {"method": "r²SCAN", "program": "our DFT code", "energy_above_hull_meV_per_atom": 0, "magnetic_order": "none"}, "notes_on_the_results": {"notes": ["Within 1.5 eV of the Fermi level the density of states, per eV and atom and averaged over about 0.1 eV, is highest (0.81) at −0.95 eV. Within 1.5 eV of the Fermi level it is lowest (0.19) at +1.15 eV."]}, "run_times": {"this_property": ["Our DFT code, r²SCAN single point with density of states (5 atoms, 700 k-points, 5,054-point k-mesh for the density of states): 12 s on 4 vCPUs (AMD EPYC)."]}}